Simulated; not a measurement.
{"formula": "LuNiO3", "space_group": "Imma", "property": "surface energy and work function", "of": {"face": "(0 0 1)", "termination": "half a plane of Lu, with half a plane of O at 1.19 Å, O at 1.93 Å, half a plane of Lu at 2.38 Å and 2 Ni at 2.50 Å beneath it as cut"}, "method": {"name": "r²SCAN on a slab", "program": "dft", "known_error": "In our r²SCAN tests on four faces of Fe and Ni, work functions were 0.25 to 1.0 eV too low, and Fe's mean surface energy matched measurement; other magnets' are untested."}, "notes": ["The slab was started in the crystal's magnetic order, and no other was tried at the face.", "The surface stress is rough: in our test on one face of a metal, it went from 0.8 to 1.9 N/m with the mesh and the thickness.", "The moments are sizes, for each element's outermost atoms, however deep those lie. Each is within a sphere whose radius is about 0.4 of its atom's shortest bond, so a change in that bond at the face changes the value by that alone.", "The cut isn't flat, but goes round some atoms.", "The cut breaks 12.8 Lu–O (2.17 to 2.67 Å) and 10.2 Ni–O (1.90 Å) bonds per nm², for the two new faces together.", "The slab's atoms weren't shaken in DFT, so any distortion that orders the orbitals at the face may have been missed. In our tests with a U on six faces whose ions have a choice of orbitals, shaking lowered two surface energies, by 12 and 23%.", "The slab is bare and stoichiometric. A learned potential (PET-OMat) chose its cut and starting positions, from which r²SCAN relaxed it, with its middle held. A reconstruction may have been missed, and no other thickness was tried.", "The remaining notes are on the crystal's structure and ground state.", "Without a U, r²SCAN can turn an insulating oxide or halide with moments into a metal.", "r²SCAN can give a metal moments that are too large, or that the real one lacks, and can choose the wrong order."], "caution": "Some of these results are doubtful; see the notes after them.", "structure": {"cell": {"a": 5.167, "b": 7.578, "c": 5.242}, "sites": [["Lu", "4e", 0, 0.25, 0.4772], ["Ni", "4a", 0, 0, 0], ["O", "4e", 0, 0.25, 0.8916], ["O", "8g", 0.25, 0.0643, 0.25]], "relaxed_in": "r²SCAN", "starting_structure": "a calculated one from the Open Quantum Materials Database", "slab": {"atoms": 80, "thickness_A": 10.5, "surface_cell": {"a": 5.17, "b": 15.16, "gamma": 90.0}}}, "values": {"surface_energy_J_per_m2": null, "work_function_eV": 3.72, "tensile_surface_stress_averaged_over_directions_N_per_m": 1.3, "outer_atoms_move_out_from_slab_middle_A": {"Lu": -0.54}, "moment_within_spheres_of_topmost_atoms_μB": {"Ni": {"least": 0.57, "greatest": 1.41}}, "their_moment_within_spheres_in_the_crystal_μB": {"Ni": 0.95}}, "ground_state": {"method": "r²SCAN", "program": "dft", "energy_above_hull_meV_per_atom": 73, "magnetic_order": "ferromagnetic"}, "notes_on_the_results": {"notes": ["Relaxed in a learned potential, the crystal would itself distort in this face's cell. That may have lowered the surface energy by up to 0.24 J/m², so it isn't given as a value. The slab's free planes may have distorted too, so its other values are less sure.", "In r²SCAN+U (U = 2.4 eV on Ni) the crystal is a metal. Here it's relaxed and cut without the U, which our slabs keep only for closed shells, or for magnets with a clear gap. The slab's d or f electrons may still have settled in other orbitals than the crystal's, which isn't checked directly.", "The remaining notes are on the crystal's structure and ground state.", "The crystal's relaxation began in space group R-3c with 10 atoms in the primitive cell, and didn't keep that symmetry.", "The crystal lies 73 meV per atom above another structure of this formula, one from the Materials Project in space group Pnma."]}, "run_times": {"this_property": ["The learned potential PET-OMat, first guess at the structure, which DFT may not use (40 atoms): 10 s on 4 vCPUs (Intel Xeon).", "The learned potential PET-OMat, screening and relaxations of candidate slabs, 3 runs (at most 96 atoms): from 76 s (1 face) to 2.9 min (3 faces) on 16 vCPUs (AMD EPYC), summing to 6.2 min.", "r²SCAN relaxation in a fixed cell, 3 runs (spin-polarised, cell with vacuum): from 2.7 min (40 atoms, 49 k-points, 6 steps) to 5.0 min (80 atoms, 21 k-points, 7 steps) on 16 vCPUs (AMD EPYC), summing to 10 min.", "r²SCAN single point, 6 runs (spin-polarised): from 2.6 min (40 atoms, 121 k-points, cell with vacuum) to 5.5 min (80 atoms, 44 k-points, cell with vacuum) on 16 vCPUs (AMD EPYC), summing to 22 min.", "Together these used 10 vCPU-hours.", "These runs were for 3 cuts of its faces together."]}}